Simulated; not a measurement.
{"formula": "CaWO4", "space_group": "I4_1/a", "property": "band gap", "method": {"name": "HSE06, without phonons or spin–orbit coupling, but for the values that name the coupling", "program": "dft", "known_error": "In our tests on 35 oxides of early transition metals to which it gave over 4 eV, HSE06's gap was always wider than the measured one, mostly an edge of absorption, by 1.0 eV on average."}, "notes": ["The change that spin–orbit coupling makes to the gap is from HSE06 made self-consistent with it."], "values": {"band_gap_eV": 5.7, "gap_type": "direct", "valence_top_at": "Γ", "conduction_bottom_at": "Γ", "least_direct_gap_eV": 5.7, "band_gap_with_spin_orbit_eV": 5.67, "least_direct_gap_with_spin_orbit_eV": 5.67}, "structure": {"origin_choice": 2, "cell": {"a": 5.241, "c": 11.345}, "sites": [["Ca", "4a", 0, 0.25, 0.125], ["W", "4b", 0, 0.25, 0.625], ["O", "16f", 0.1539, 0.0086, 0.7109]], "relaxed_in": "r²SCAN", "starting_structure": "a measured one from the Crystallography Open Database"}, "ground_state": {"method": "r²SCAN", "program": "dft", "energy_above_hull_meV_per_atom": 0, "band_gap_eV": 4.6, "band_gap_with_spin_orbit_eV": 4.56, "magnetic_order": "none"}, "notes_on_the_results": {"notes": ["The remaining notes are on the crystal's structure and ground state.", "An estimate puts this formula's other structure higher. It rests on a stored DFT result in the DFT code's r²SCAN+rVV10, shifted by a fit to the scale of the DFT code's r²SCAN. Only the shift depends on a structure that a learned potential relaxed."]}, "run_times": {"this_property": ["HSE06 single point with band energies (12 atoms, 32 k-points, bands at 1 k-point): 14 s on 16 vCPUs (Intel Xeon).", "HSE06 single point (12 atoms, 32 k-points): 11 s on 16 vCPUs (AMD EPYC).", "HSE06+SOC single point (12 atoms, 32 k-points): 63 s on 16 vCPUs (AMD EPYC).", "Together these used 23 vCPU-minutes."]}}